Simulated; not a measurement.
{"formula": "C18H14CuN8", "space_group": "P-1", "property": "phonon spectrum", "method": {"name": "harmonic phonons by finite displacements in r²SCAN+rVV10", "program": "The DFT code for the forces and phonopy 4.13 for the interpolation, with our own scripts for the force constants and sums", "known_error": "In our tests of r²SCAN on magnetic insulators, mostly with a U, the highest optical frequency at Γ, without any longitudinal shift, was typically 1% from the measured one and at worst 35% (17 crystals), and the entropy, which lacks the spins' part, up to 22% too low (4)."}, "notes": ["The force constants are from frozen waves at 8 distinct wavevectors, on a superlattice that is at least 13 Å across.", "The LO–TO splitting is from Born charges and ε∞ found by perturbation theory with PBEsol+U, on the crystal as relaxed in PBEsol+U, with a U of 7 eV on Cu, so the longitudinal modes and the highest frequency are less sure than the rest.", "The sums over the modes are given whether or not the crystal survives to each temperature, and leave out anharmonicity, thermal expansion and the spins' part.", "An instability between the calculated wavevectors could be missed, as could a weak one to a uniform strain.", "The Debye temperature is that of a Debye spectrum with the same mean frequency, and can lie far from the usual one, which rests on the sound waves.", "Wavevectors q are in the reciprocal axes of the conventional cell.", "The remaining notes are on the crystal's structure and ground state.", "Without a U, the gap in r²SCAN+rVV10 of a compound with moments on an open d shell can be several times too narrow.", "r²SCAN+rVV10 can choose the wrong magnetic order, or give one to a crystal that really has none."], "caution": "Some of these results are doubtful; see the notes after them.", "values": {"has_imaginary_modes": null, "highest_frequency_cm-1": 3240, "optical_frequencies_at_gamma_cm-1": [52, 53, 61, 68, 73, 75, 84, 85, 91, 97, 100, 102, 110, 121, 133, 135, 142, 147, 161, 177, 188, 201, 216, 227, 229, 235, 252, 272, 277, 284, 290, 320, 396, 397, 456, 458, 477, 477, 508, 509, 513, 513, 533, 533, 578, 580, 655, 658, 668, 669, 682, 682, 772, 774, 817, 819, 854, 858, 875, 879, 959, 959, 968, 969, 984, 986, 994, 996, 1020, 1020, 1033, 1035, 1049, 1051, 1086, 1089, 1129, 1134, 1218, 1218, 1243, 1247, 1312, 1313, 1332, 1334, 1345, 1349, 1409, 1410, 1441, 1444, 1458, 1459, 1524, 1524, 1575, 1576, 1638, 1641, 1675, 1675, 2229, 2243, 2306, 2311, 3118, 3119, 3137, 3137, 3169, 3170, 3190, 3190, 3205, 3206, 3229, 3231, 3240, 3240], "frequencies_at_zone_boundary_cm-1": {"q = (0, 0, 1/2)": [15, 35, 37, 41, 52, 53, 67, 73, 84, 84, 91, 91, 95, 100, 104, 106, 122, 124, 132, 136, 144, 169, 173, 195, 207, 226, 227, 230, 233, 258, 268, 274, 282, 286, 323, 395, 398, 454, 462, 475, 481, 508, 510, 512, 513, 533, 533, 578, 580, 655, 658, 668, 670, 681, 683, 771, 775, 818, 818, 854, 859, 875, 879, 959, 959, 968, 969, 984, 986, 994, 996, 1019, 1020, 1035, 1035, 1049, 1051, 1086, 1089, 1128, 1134, 1217, 1219, 1245, 1246, 1312, 1313, 1333, 1333, 1345, 1348, 1409, 1410, 1442, 1445, 1457, 1459, 1524, 1525, 1575, 1576, 1639, 1644, 1675, 1675, 2229, 2243, 2307, 2312, 3118, 3119, 3137, 3137, 3170, 3170, 3190, 3190, 3206, 3206, 3229, 3231, 3240, 3240], "q = (1/2, 0, 1/2)": [23, 34, 48, 52, 58, 67, 67, 73, 74, 77, 85, 92, 93, 99, 101, 112, 118, 126, 133, 142, 146, 164, 183, 188, 203, 216, 227, 230, 236, 251, 270, 277, 284, 289, 321, 400, 401, 458, 460, 476, 479, 508, 509, 512, 514, 533, 533, 578, 581, 654, 657, 670, 671, 676, 679, 772, 774, 817, 818, 858, 859, 872, 876, 959, 960, 968, 970, 981, 983, 996, 997, 1020, 1020, 1035, 1036, 1052, 1053, 1083, 1086, 1126, 1130, 1224, 1226, 1244, 1248, 1312, 1313, 1332, 1334, 1352, 1352, 1409, 1410, 1442, 1442, 1456, 1457, 1521, 1523, 1574, 1576, 1640, 1643, 1675, 1675, 2234, 2238, 2311, 2311, 3118, 3118, 3137, 3137, 3170, 3170, 3190, 3190, 3205, 3205, 3229, 3231, 3240, 3240], "q = (0, 1/2, 0)": [25, 33, 47, 51, 63, 65, 70, 75, 77, 86, 92, 93, 98, 103, 104, 114, 124, 132, 135, 143, 154, 164, 166, 181, 190, 224, 226, 240, 243, 252, 268, 272, 282, 292, 323, 396, 397, 458, 459, 478, 480, 508, 508, 513, 515, 533, 533, 578, 581, 657, 658, 666, 668, 680, 682, 772, 775, 817, 818, 857, 858, 876, 879, 953, 957, 968, 970, 985, 986, 995, 995, 1021, 1021, 1034, 1035, 1049, 1050, 1086, 1089, 1128, 1133, 1218, 1218, 1243, 1247, 1312, 1312, 1331, 1335, 1345, 1348, 1411, 1417, 1442, 1444, 1458, 1458, 1523, 1525, 1575, 1576, 1639, 1641, 1675, 1675, 2236, 2267, 2313, 2322, 3118, 3118, 3137, 3137, 3169, 3170, 3190, 3190, 3205, 3206, 3229, 3231, 3240, 3240], "q = (0, 1/2, 1/2)": [28, 33, 46, 50, 55, 61, 77, 85, 85, 87, 94, 95, 97, 98, 107, 111, 123, 131, 139, 143, 153, 155, 168, 182, 184, 223, 232, 234, 239, 255, 272, 273, 284, 292, 321, 395, 398, 456, 462, 475, 480, 509, 509, 514, 514, 533, 534, 578, 580, 655, 658, 667, 668, 681, 682, 771, 775, 817, 818, 858, 858, 877, 878, 954, 957, 968, 970, 985, 986, 994, 996, 1020, 1021, 1033, 1036, 1050, 1050, 1086, 1088, 1128, 1133, 1217, 1220, 1244, 1246, 1312, 1313, 1332, 1334, 1345, 1348, 1411, 1416, 1442, 1444, 1457, 1460, 1523, 1525, 1575, 1576, 1640, 1640, 1675, 1675, 2236, 2269, 2313, 2314, 3118, 3119, 3137, 3137, 3169, 3169, 3190, 3190, 3205, 3205, 3229, 3231, 3240, 3240], "q = (1/2, 0, 0)": [28, 40, 48, 51, 59, 60, 69, 76, 77, 82, 91, 91, 96, 99, 104, 107, 118, 122, 135, 136, 138, 169, 177, 190, 206, 225, 226, 231, 231, 256, 267, 275, 284, 287, 322, 400, 400, 457, 463, 475, 481, 506, 510, 512, 514, 532, 533, 578, 580, 655, 657, 669, 670, 677, 680, 771, 775, 816, 818, 857, 860, 872, 877, 959, 960, 968, 970, 980, 983, 996, 998, 1020, 1020, 1034, 1035, 1052, 1053, 1083, 1086, 1126, 1129, 1223, 1228, 1241, 1250, 1312, 1313, 1334, 1334, 1350, 1353, 1409, 1410, 1441, 1443, 1456, 1458, 1521, 1522, 1574, 1576, 1640, 1642, 1675, 1676, 2234, 2238, 2307, 2312, 3118, 3118, 3137, 3137, 3170, 3170, 3190, 3190, 3205, 3206, 3229, 3231, 3240, 3240], "q = (1/2, 1/2, 0)": [31, 52, 54, 58, 59, 68, 72, 74, 80, 81, 92, 94, 97, 101, 107, 112, 116, 130, 135, 145, 150, 161, 170, 182, 188, 224, 232, 234, 243, 253, 268, 272, 284, 292, 321, 400, 401, 456, 463, 475, 479, 508, 511, 513, 515, 533, 533, 577, 581, 656, 656, 667, 669, 677, 678, 771, 775, 816, 818, 859, 859, 874, 876, 954, 956, 968, 970, 981, 983, 996, 998, 1019, 1021, 1034, 1036, 1051, 1054, 1083, 1086, 1126, 1129, 1223, 1225, 1242, 1247, 1312, 1313, 1332, 1335, 1350, 1353, 1412, 1415, 1441, 1443, 1456, 1457, 1521, 1522, 1574, 1575, 1641, 1641, 1675, 1675, 2243, 2250, 2308, 2319, 3118, 3118, 3137, 3137, 3170, 3170, 3190, 3190, 3205, 3205, 3229, 3231, 3240, 3240], "q = (1/2, 1/2, 1/2)": [34, 40, 55, 58, 66, 67, 69, 72, 78, 84, 90, 95, 96, 100, 103, 118, 124, 130, 138, 139, 153, 163, 164, 183, 190, 222, 222, 239, 242, 252, 269, 272, 284, 294, 321, 400, 401, 458, 460, 478, 480, 507, 509, 513, 516, 533, 533, 578, 581, 653, 658, 667, 668, 677, 679, 772, 774, 817, 817, 858, 860, 875, 875, 954, 957, 968, 970, 982, 982, 997, 997, 1019, 1021, 1033, 1036, 1052, 1053, 1083, 1086, 1126, 1129, 1223, 1224, 1243, 1247, 1312, 1313, 1332, 1335, 1351, 1352, 1412, 1414, 1441, 1442, 1457, 1457, 1521, 1522, 1573, 1576, 1641, 1641, 1675, 1675, 2242, 2251, 2308, 2317, 3118, 3118, 3137, 3137, 3170, 3170, 3190, 3190, 3205, 3206, 3229, 3231, 3240, 3240]}, "dispersion_cm-1": {"(ζ, 0, 0)": {"ζ = 0": [0, 0, 0, 52, 53, 62, 68, 73, 77, 84, 87, 91, 100, 100, 103, 110, 121, "…", 3206, 3229, 3231, 3240, 3240], "ζ = 1/4*": [15, 30, 34, 51, 53, 62, 64, 74, 82, 84, 86, 91, 98, 100, 103, "…", 3206, 3229, 3231, 3240, 3240], "ζ = 1/2": [28, 40, 48, 51, 59, 60, 69, 76, 77, 82, 91, 91, 96, 99, 104, "…", 3206, 3229, 3231, 3240, 3240]}, "(0, ζ, 0)": {"ζ = 0": [0, 0, 0, 52, 54, 62, 68, 73, 79, 84, 89, 91, 98, 100, 102, 110, 121, "…", 3206, 3229, 3231, 3240, 3240], "ζ = 1/4*": [12, 19, 44, 51, 56, 66, 69, 70, 80, 85, 90, 96, 98, 99, 109, "…", 3206, 3229, 3231, 3240, 3240], "ζ = 1/2": [25, 33, 47, 51, 63, 65, 70, 75, 77, 86, 93, 93, 98, 103, 104, "…", 3206, 3229, 3231, 3240, 3240]}, "(0, 0, ζ)": {"ζ = 0": [0, 0, 0, 52, 53, 61, 68, 73, 76, 84, 86, 91, 98, 100, 104, 110, 121, "…", 3206, 3229, 3231, 3240, 3240], "ζ = 1/4*": [5, 21, 33, 45, 50, 56, 64, 75, 82, 84, 89, 90, 95, 103, 104, "…", 3206, 3229, 3231, 3240, 3240], "ζ = 1/2": [15, 35, 37, 41, 52, 53, 67, 73, 84, 84, 91, 91, 95, 100, 104, "…", 3206, 3229, 3231, 3240, 3240]}}, "density_of_states": {"bin_width_cm-1": 200, "percent_of_modes": [20, 10, 10, 7, 11, 8, 8, 8, 3, 0, 0, 3, 0, 0, 0, 7, 5]}, "mean_frequency_cm-1": 1051, "mean_frequency_by_element_cm-1": {"Cu": 184, "C": 833, "N": 615, "H": 1644}, "debye_temperature_of_the_mean_frequency_K": 2017, "widest_gap_cm-1": 788, "branch_groups": [{"branches": 29, "range_cm-1": [0, 244], "kinetic_energy_percent": {"C": 48, "N": 38}}, {"branches": 1, "range_cm-1": [251, 259], "kinetic_energy_percent": {"N": 47, "Cu": 40, "C": 12}}, {"branches": 4, "range_cm-1": [267, 294], "kinetic_energy_percent": {"C": 50, "N": 27, "H": 19}}, {"branches": 1, "range_cm-1": [319, 325], "kinetic_energy_percent": {"Cu": 57, "C": 20, "N": 19}}, {"branches": 2, "range_cm-1": [395, 401], "kinetic_energy_percent": {"C": 69, "H": 31}}, {"branches": 2, "range_cm-1": [454, 463], "kinetic_energy_percent": {"C": 54, "H": 30, "N": 16}}, {"branches": 2, "range_cm-1": [475, 481], "kinetic_energy_percent": {"C": 61, "H": 23, "N": 15}}, {"branches": 4, "range_cm-1": [506, 518], "kinetic_energy_percent": {"C": 72, "N": 27}}, {"branches": 2, "range_cm-1": [532, 538], "kinetic_energy_percent": {"C": 80, "N": 19}}, {"branches": 2, "range_cm-1": [577, 582], "kinetic_energy_percent": {"C": 62, "H": 23, "N": 14}}, {"branches": 2, "range_cm-1": [653, 659], "kinetic_energy_percent": {"C": 43, "H": 43, "N": 13}}, {"branches": 4, "range_cm-1": [666, 683], "kinetic_energy_percent": {"C": 78, "N": 15}}, {"branches": 2, "range_cm-1": [771, 775], "kinetic_energy_percent": {"C": 51, "H": 34, "N": 15}}, {"branches": 2, "range_cm-1": [816, 819], "kinetic_energy_percent": {"C": 71, "H": 19}}, {"branches": 2, "range_cm-1": [854, 860], "kinetic_energy_percent": {"H": 58, "C": 41}}, {"branches": 2, "range_cm-1": [872, 880], "kinetic_energy_percent": {"H": 78, "C": 22}}, {"branches": 2, "range_cm-1": [953, 960], "kinetic_energy_percent": {"N": 82, "C": 17}}, {"branches": 2, "range_cm-1": [968, 970], "kinetic_energy_percent": {"H": 70, "C": 30}}, {"branches": 2, "range_cm-1": [980, 986], "kinetic_energy_percent": {"H": 75, "C": 24}}, {"branches": 2, "range_cm-1": [994, 998], "kinetic_energy_percent": {"H": 68, "C": 32}}, {"branches": 2, "range_cm-1": [1019, 1021], "kinetic_energy_percent": {"H": 90}}, {"branches": 2, "range_cm-1": [1033, 1036], "kinetic_energy_percent": {"C": 51, "N": 27, "H": 21}}, {"branches": 2, "range_cm-1": [1049, 1054], "kinetic_energy_percent": {"H": 50, "C": 41}}, {"branches": 2, "range_cm-1": [1083, 1089], "kinetic_energy_percent": {"H": 47, "C": 41, "N": 12}}, {"branches": 2, "range_cm-1": [1126, 1134], "kinetic_energy_percent": {"H": 68, "C": 25}}, {"branches": 2, "range_cm-1": [1217, 1228], "kinetic_energy_percent": {"H": 62, "C": 38}}, {"branches": 2, "range_cm-1": [1241, 1250], "kinetic_energy_percent": {"H": 55, "C": 45}}, {"branches": 2, "range_cm-1": [1312, 1313], "kinetic_energy_percent": {"C": 58, "H": 31, "N": 11}}, {"branches": 2, "range_cm-1": [1331, 1335], "kinetic_energy_percent": {"H": 42, "C": 37, "N": 21}}, {"branches": 2, "range_cm-1": [1345, 1353], "kinetic_energy_percent": {"H": 78, "C": 18}}, {"branches": 2, "range_cm-1": [1408, 1418], "kinetic_energy_percent": {"N": 98}}, {"branches": 2, "range_cm-1": [1441, 1446], "kinetic_energy_percent": {"C": 55, "H": 42}}, {"branches": 2, "range_cm-1": [1456, 1460], "kinetic_energy_percent": {"H": 69, "C": 28}}, {"branches": 2, "range_cm-1": [1521, 1525], "kinetic_energy_percent": {"C": 55, "H": 39}}, {"branches": 2, "range_cm-1": [1573, 1577], "kinetic_energy_percent": {"C": 77, "N": 14}}, {"branches": 2, "range_cm-1": [1638, 1644], "kinetic_energy_percent": {"C": 86, "H": 11}}, {"branches": 2, "range_cm-1": [1675, 1676], "kinetic_energy_percent": {"C": 83, "H": 16}}, {"branches": 2, "range_cm-1": [2229, 2276], "kinetic_energy_percent": {"C": 65, "N": 35}}, {"branches": 2, "range_cm-1": [2306, 2330], "kinetic_energy_percent": {"C": 65, "N": 35}}, {"branches": 2, "range_cm-1": [3118, 3119], "kinetic_energy_percent": {"H": 92}}, {"branches": 2, "range_cm-1": [3137, 3137], "kinetic_energy_percent": {"H": 94}}, {"branches": 2, "range_cm-1": [3169, 3170], "kinetic_energy_percent": {"H": 92}}, {"branches": 2, "range_cm-1": [3190, 3191], "kinetic_energy_percent": {"H": 92}}, {"branches": 2, "range_cm-1": [3205, 3206], "kinetic_energy_percent": {"H": 92}}, {"branches": 2, "range_cm-1": [3229, 3231], "kinetic_energy_percent": {"H": 92}}, {"branches": 2, "range_cm-1": [3240, 3240], "kinetic_energy_percent": {"H": 90, "C": 10}}], "zero_point_energy_meV_per_atom": 195.5, "vibrational_free_energy_meV_per_atom": {"50 K": 195, "100 K": 194, "200 K": 186, "298 K": 176, "600 K": 121, "1000 K": 10}, "vibrational_entropy_J_per_K_mol_atoms": {"50 K": 1.8, "100 K": 4.5, "200 K": 8.9, "298 K": 12.6, "600 K": 21.8, "1000 K": 31.1}, "isochoric_heat_capacity_J_per_K_mol_atoms": {"50 K": 2.8, "100 K": 5.0, "200 K": 8.0, "298 K": 10.5, "600 K": 16.1, "1000 K": 19.8}, "isochoric_specific_heat_at_298_K_J_per_g_K": 1.06, "mean_on_site_force_constant_N_per_m": {"Cu": 181, "C": 835, "N": 630, "H": 229}, "rms_displacement_along_one_axis_at_298_K_Å": null, "rms_displacement_along_one_axis_at_0_K_Å": null, "rms_displacement_by_axis_at_298_K_Å": null}, "structure": {"cell": {"a": 6.805, "b": 7.316, "c": 9.614, "alpha": 106.85, "beta": 105.08, "gamma": 95.49}, "sites": [["Cu", "1a", 0, 0, 0], ["C", "2i", 0.1962, 0.6362, 0.8927], ["C", "2i", 0.2005, 0.1882, 0.3321], ["C", "2i", 0.2349, 0.3255, 0.8718], ["C", "2i", 0.2729, 0.726, 0.3841], ["C", "2i", 0.2785, 0.6219, 0.2465], ["C", "2i", 0.3543, 0.2497, 0.4703], ["C", "2i", 0.4268, 0.074, 0.2021], ["C", "2i", 0.411, 0.8693, 0.6642], ["C", "2i", 0.4437, 0.7793, 0.5249], ["N", "2i", 0.1303, 0.7779, 0.9298], ["N", "2i", 0.206, 0.1734, 0.8873], ["N", "2i", 0.2343, 0.1007, 0.1992], ["N", "2i", 0.277, 0.4873, 0.8454], ["H", "2i", 0.0433, 0.2084, 0.3247], ["H", "2i", 0.1318, 0.7786, 0.3957], ["H", "2i", 0.1455, 0.5932, 0.1476], ["H", "2i", 0.3159, 0.3185, 0.5734], ["H", "2i", 0.2607, 0.9011, 0.6703], ["H", "2i", 0.45, 0.0019, 0.0941], ["H", "2i", 0.4128, 0.5624, 0.227]], "relaxed_in": "r²SCAN+rVV10", "starting_structure": "a measured one from the Crystallography Open Database"}, "ground_state": {"method": "r²SCAN+rVV10", "program": "dft", "energy_above_hull_meV_per_atom": 297, "magnetic_order": "ferromagnetic", "kind_of_order_is_decided_in_this_method": false}, "notes_on_the_results": {"notes": ["No mode is imaginary at the wavevectors that were calculated. Between them the interpolation dips to 15i cm⁻¹ in a few modes, which is probably its own error. Calculated directly at q = (1/4, 1/8, −1/8), where it gave 15i, the lowest mode is 23 cm⁻¹.", "The mode of 15 cm⁻¹ at q = (0, 0, 1/2) is within the calculation's noise of zero, and so might be imaginary.", "The optical frequencies at Γ are without the shift of the longitudinal modes, which takes none above the highest.", "The zone's boundary is listed only where a wave doubles the cell. The softest mode there has 36% of its kinetic energy on N, 36% on C and 25% on Cu. H moves furthest.", "The displacements are unsettled and may be far off, and the sums at 50 to 200 K are less sure than the rest, since they rest on the longest waves, which the interpolation makes too soft.", "The forces are those of its calculated ferromagnetic order at 0 K.", "The dispersion's lines are in the reciprocal axes of the conventional cell, and run from Γ up to the wave that doubles the primitive cell. A point with * is interpolated, which is least sure for the lowest branches, and can make a real mode imaginary. At ζ = 0 the longitudinal modes have their shift for that direction. Here the interpolation may well make the lowest modes too soft. Only the lowest and the highest modes are listed, and … stands for the rest.", "The remaining notes are on the crystal's structure and ground state.", "Its volume ends 8% smaller and its cell's a ends 6% shorter than in the measured structure from which it began. The calculation leaves out thermal and zero-point expansion.", "The magnetic order is undecided, since the lowest states are too close to rank with confidence."]}, "run_times": {"this_property": ["r²SCAN+rVV10 single point, 631 runs (spin-polarised): from 23 s (41 atoms, 96 k-points) to 12 min (328 atoms, 8 k-points) on 16 vCPUs, summing to 27 h.", "PBEsol+U single point, 2 runs (41 atoms, 30 k-points, spin-polarised): 15 to 30 s each on 16 vCPUs (Intel Xeon).", "PBEsol+U search for the lowest filling of the orbitals (41 atoms, 8 k-points, spin-polarised, light settings): 24 s on 4 vCPUs (Intel Xeon).", "PBEsol+U relaxation, 3 runs (41 atoms, spin-polarised): from 19 s (3×3×3 k-mesh, 2 steps) to 77 s (30 k-points, 20 steps) on 16 vCPUs (Intel Xeon), summing to 2.5 min.", "PBEsol+U single point with band energies, 2 runs (41 atoms, 96 k-points, spin-polarised): 57 s (bands at 109 k-points) and 57 s (bands at 83 k-points) on 16 vCPUs (Intel Xeon).", "PBEsol+U DFPT permittivity and Born charges with their ground state (41 atoms, 36 k-points, further k-points of its own for the field's response, spin-polarised): 2.0 min on 16 vCPUs (Intel Xeon).", "phonopy, phonon spectrum and thermal properties from given force constants (41 atoms): 97 s on 4 vCPUs (Intel Xeon).", "phonopy, phonon density of states from given force constants (41 atoms): 11 s on 4 vCPUs (AMD EPYC).", "phonopy, phonon dispersion from given force constants (41 atoms): 2 s on 4 vCPUs (AMD EPYC).", "Together these used 436 vCPU-hours."]}}